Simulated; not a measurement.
{"formula": "CoPa2MoO8", "space_group": "I-4", "property": "effective masses", "method": {"name": "r²SCAN+U without spin–orbit coupling or phonons, as the bare bands' conductivity masses, averaged over each edge's carriers at 300 K", "program": "The DFT code and BoltzTraP2 26.3.1"}, "notes": ["A carrier's mass is the harmonic mean over directions.", "The distance to the next band is the least at one k-point, among the states within 0.1 eV of the edge.", "A density-of-states mass is that of one band with both spins which would hold as many carriers.", "The moments are held in their order, which a real crystal may have lost at 300 K. Another order, even of nearly the same energy, can halve or double a heavy mass.", "These masses can depend strongly on the U, and with the same U two codes differed by a quarter in one of our tests. Real carriers in such a crystal may hop as small polarons, which are left out.", "In reality an actinide's 5f bands are much changed by spin–orbit coupling and by correlation, which are left out, so the figures for any edge that is made of them are only a rough guide.", "Coordinates of k are in the reciprocal axes of the conventional cell.", "The remaining notes are on the crystal's structure and ground state.", "Few compounds of Pa have been made, so a missing competing phase is likelier than usual.", "The gap in r²SCAN+U may be too narrow, but a U on Mo or W can also open a gap in a crystal that is really a metal.", "r²SCAN+U can choose the wrong magnetic order, or give one to a crystal that really has none."], "caution": "Some of these results are doubtful; see the notes after them.", "values": {"electron_mass_mₑ": 8.4, "electron_masses_by_direction_mₑ": {"in the ab plane": 9.0, "along c": 7.3}, "electron_density_of_states_mass_mₑ": 13, "effective_density_of_conduction_states_at_300_K_per_cm3": 1.2e+21, "conduction_bottom_at": "near k = (0.28, 0.06, 1)", "distance_to_the_next_conduction_band_of_its_spin_eV": 0.0, "distance_to_the_conduction_bottom_of_the_other_spin_eV": 0.02, "hole_mass_mₑ": 6.3, "hole_masses_by_direction_mₑ": {"in the ab plane": 8.4, "along c": 4.3}, "hole_density_of_states_mass_mₑ": 7.6, "effective_density_of_valence_states_at_300_K_per_cm3": 5.2e+20, "valence_top_at": "near k = (0.29, 0.19, 0)", "distance_to_the_next_valence_band_of_its_spin_eV": 0.09, "distance_to_the_valence_top_of_the_other_spin_eV": 0.83}, "structure": {"cell": {"a": 5.184, "c": 10.723}, "sites": [["Co", "2a", 0, 0, 0], ["Pa", "2b", 0, 0, 0.5], ["Pa", "2c", 0, 0.5, 0.25], ["Mo", "2d", 0, 0.5, 0.75], ["O", "8g", 0.2012, 0.248, 0.6507], ["O", "8g", 0.2114, 0.7414, 0.1045]], "relaxed_in": "r²SCAN+U (U = 2.3 eV on Co and 2.7 eV on Mo)", "starting_structure": "a calculated one from the Alexandria database"}, "ground_state": {"method": "r²SCAN+U", "program": "dft", "energy_above_hull_meV_per_atom": 15, "magnetic_order": "ferrimagnetic"}, "notes_on_the_results": {"notes": ["HSE06 puts the conduction bottom at zone-boundary point k = (0.5, 0.5, 0.5), so the electrons' masses may differ from these."], "on_the_method": {"known_error": "We have no test on magnets or on bands as narrow as its electrons' and holes', whose masses depend strongly on the functional and the U, and whose real carriers often hop as small polarons."}}, "run_times": {"this_property": ["r²SCAN+U single point with band energies, 4 runs (12 atoms, 245 k-points, spin-polarised): from 18 s (bands at 67 k-points) to 45 s (bands at 320 k-points) on 16 vCPUs (AMD EPYC), summing to 2.3 min.", "r²SCAN+U single point with band energies (12 atoms, 245 k-points, bands at 2 k-points, spin-polarised): 45 s on 4 vCPUs (AMD EPYC).", "BoltzTraP2, band interpolation and Boltzmann transport (12 atoms, 15 bands, 314 irreducible k-points): 8 s on 4 vCPUs (AMD EPYC).", "Together these used 41 vCPU-minutes."]}}